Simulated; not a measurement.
{"formula": "Sr3Ge2B6O16", "space_group": "P-1", "property": "a calculation that gave no result", "of": {"calculation": "the study of a defect", "settings": {"put": "Ce", "on": "Sr", "light": true}}, "method": {"name": "the study of a defect, for the crystal as relaxed in r²SCAN", "program": "VASP 6.6.1"}, "notes": ["The remaining notes are on the crystal's structure and ground state.", "The gap in r²SCAN is typically 20 to 30% too narrow, by our tests."], "structure": {"cell": {"a": 5.005, "b": 7.343, "c": 8.483, "alpha": 76.49, "beta": 77.2, "gamma": 89.74}, "sites": [["Sr", "1a", 0, 0, 0], ["Sr", "2i", 0.0967, 0.593, 0.7575], ["Ge", "2i", 0.2991, 0.1856, 0.553], ["B", "2i", 0.2707, 0.7422, 0.3042], ["B", "2i", 0.46, 0.3117, 0.9606], ["B", "2i", 0.4611, 0.0903, 0.2409], ["O", "2i", 0.0293, 0.3074, 0.6406], ["O", "2i", 0.1869, 0.3216, 0.9883], ["O", "2i", 0.266, 0.1827, 0.3535], ["O", "2i", 0.2935, 0.9639, 0.6885], ["O", "2i", 0.3312, 0.9347, 0.2043], ["O", "2i", 0.3748, 0.6112, 0.1974], ["O", "2i", 0.3871, 0.704, 0.454], ["O", "2i", 0.409, 0.7719, 0.9147]], "relaxed_in": "r²SCAN", "starting_structure": "a measured one from the Crystallography Open Database"}, "ground_state": {"method": "r²SCAN", "program": "our DFT code", "energy_above_hull_meV_per_atom": 0, "magnetic_order": "none"}, "notes_on_the_results": {"notes": ["Its levels aren't settled, since at a charge of +2 and 0 a run didn't finish or didn't settle."]}, "run_times": {"this_calculation": ["Our DFT code, r²SCAN single point (27 atoms, 36 k-points): 20 s on 4 vCPUs (Intel Xeon).", "Our DFT code, HSE06 single point with band energies (27 atoms, 24 k-points, bands at 1 k-point): 2.9 min on 16 vCPUs (Intel Xeon).", "Our DFT code, r²SCAN single point with band energies (27 atoms, 72 k-points, bands at 4 k-points): 16 s on 16 vCPUs (Intel Xeon).", "Our DFT code, r²SCAN DFPT Γ-point phonons, permittivity and Born charges with their ground state (27 atoms, 36 k-points, further k-points of its own for the field's response): 73 s on 16 vCPUs (AMD EPYC)."]}}